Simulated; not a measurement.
{"formula": "CuSe3I", "space_group": "R-3m", "property": "spin–orbit splittings at the band edges", "method": {"name": "r²SCAN with spin–orbit coupling", "program": "dft", "known_error": "In our tests on 11 semiconductors with no atom heavier than tellurium, r²SCAN's split-off energies were typically 5% under the measured ones (in Carrier and Wei, arXiv:cond-mat/0403409), while its gaps are usually too narrow, and its spin splittings have had only one test against measurement (Sakano et al., arXiv:1205.3005)."}, "notes": ["The bands, and so the gap, were made self-consistent with spin–orbit coupling, with no atom moved.", "The crystal has an inversion, which with time reversal keeps every level twofold, so no band's spins are split.", "Coordinates of k are in the reciprocal axes of the conventional cell.", "The remaining notes are on the crystal's structure and ground state.", "r²SCAN+rVV10 puts Cu's and Ag's filled d levels too high, so such a compound's gap is typically 0.6 to 1.1 eV too narrow, and can close."], "values": {"r²SCAN_gap_without_the_coupling_eV": 1.3, "r²SCAN_gap_with_the_coupling_eV": 1.25, "valence_top_at": "zone-boundary point k = (0, 1, 0.5)", "conduction_bottom_at": "zone-boundary point k = (0.5, 0.5, 0)", "valence_spin_splitting_meV": 0, "valence_spin_splitting_coefficient_α_eV_Å": 0, "conduction_spin_splitting_meV": 0, "conduction_spin_splitting_coefficient_α_eV_Å": 0}, "measured": ["Measured: band gap 1.95 eV.", "Measured: optical gap 2.0 eV (single crystal, 298 K, approximate value, spectral reflectance)."], "structure": {"cell": {"a": 14.045, "c": 14.22}, "sites": [["Cu", "18h", 0.1649, 0.8351, 0.2207], ["Se", "18h", 0.0866, 0.9134, 0.1186], ["Se", "18h", 0.087, 0.913, 0.5404], ["Se", "18h", 0.088, 0.912, 0.8062], ["I", "18f", 0.3501, 0, 0]], "relaxed_in": "r²SCAN+rVV10", "starting_structure": "a measured one from the Crystallography Open Database"}, "ground_state": {"method": "r²SCAN+rVV10", "program": "dft", "energy_above_hull_meV_per_atom": 0, "magnetic_order": "none"}, "notes_on_the_results": {"notes": ["Without the coupling, the valence edge at the zone-boundary point k = (0, 1, 0.5) has three levels within 192 meV. With it, the second pair of levels there lies 151 meV lower than the first, and the third 269 meV lower. The closest fit to one threefold level has a split-off energy of 144 meV. That doesn't count as a value, since without the coupling another level lies only 86 meV beyond them, and may be among those pairs.", "Without the coupling, the conduction edge isn't a threefold level that lies clear of the other bands, so it gets no split-off energy."]}, "run_times": {"this_property": ["r²SCAN single point (30 atoms, 3×3×3 k-mesh): 35 s on 4 vCPUs (AMD EPYC).", "r²SCAN single point (30 atoms, 54 k-points): 10 s on 16 vCPUs (AMD EPYC).", "r²SCAN single point with band energies, 6 runs (30 atoms, 3×3×3 k-mesh): from 16 s (bands at 15 k-points) to 26 s (bands at 20 k-points) on 16 vCPUs (AMD EPYC), summing to 2.0 min.", "r²SCAN+SOC single point with band energies (30 atoms, 3×3×3 k-mesh, with a search for the band edges over many further k-points): 50 s on 16 vCPUs (AMD EPYC).", "Together these used 50 vCPU-minutes."]}}